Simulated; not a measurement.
{"formula": "SrCaZnP2", "space_group": "Cmc2_1", "property": "point defect", "of": {"defect": "Li on Ca's site"}, "method": {"name": "r²SCAN supercell at one k-point, searched from several starting structures in PBEsol, corrected for its size, and set against HSE06's band edges", "program": "VASP 6.6.1, with our DFT code for the band edges and the permittivity, and pydefect 0.10.1 for the correction", "known_error": "Twenty-four acceptors' levels were 0.26 eV from measured ones on average, and mostly too deep; formation energies were 0.5 eV off for Schottky and Frenkel pairs, nearly all in halides, and a like calculation of neutral oxygen vacancies was 0.8 eV off."}, "notes": ["Charges from +1 to −1 were calculated, in a supercell of 50 atoms whose images lie 11.0 Å apart. There, at one mean-value k-point, away from Γ, VASP relaxed ten defect structures with PBEsol, and then, with r²SCAN, the best at each charge that the defect held. A relaxation stops, often at its first step in the second functional, once it is predicted to gain under 4 meV more in the first or 8 meV in the second, and that gain is counted. One that runs out of steps may have up to 50 meV left. The size correction (after Kumagai and Oba) uses a static permittivity of 15.1 to 17.3 by axis.", "Only the nearest neighbours are listed, so longer bonds may be left out."], "structure": {"cell": {"a": 4.075, "b": 16.369, "c": 7.348}, "sites": [["Sr", "4a", 0, 0.0315, 0], ["Ca", "4a", 0, 0.2065, 0.33], ["Zn", "4a", 0, 0.3789, 0.1061], ["P", "4a", 0, 0.171, 0.7285], ["P", "4a", 0, 0.4235, 0.7988]], "relaxed_in": "r²SCAN", "starting_structure": "a calculated one, made by putting other elements into a structure from the Materials Project or the Crystallography Open Database and relaxing it with the learned potential PET-OMat"}, "values": {"host_band_gap_eV": 1.0, "stable_charges": [0, -1], "transition_levels": [{"charges": "0/-1", "above_valence_band_eV": 0.02, "below_conduction_band_eV": 0.98, "kind": "shallow acceptor"}], "formation_energy_with_fermi_level_at_valence_band_top_eV": {"+1": 1.65, "0": 1.29, "-1": 1.31}, "formation_energy_with_fermi_level_in_mid_gap_eV": 0.81, "growth_for_these_energies": {"favours_the_defect": "most", "chemical_potentials_from_elements_at_0_K_eV": {"Li": -0.99, "Ca": -2.07}, "in_equilibrium_with": ["the phases into which the crystal would decompose, in its place", "solid Ca₂ZnP₂ (structure by analogy)", "solid Sr₂ZnP₂ from Alexandria", "solid SrP from the Materials Project", "solid LiCaP from the Materials Project", "solid SrZn₂P₂ from the Materials Project"]}}, "ground_state": {"method": "r²SCAN", "program": "our DFT code", "energy_above_hull_meV_per_atom": 62, "magnetic_order": "none"}, "notes_on_the_results": {"notes": ["Aligned by the mean electrostatic potential, HSE06's valence-band top lies 0.29 eV below r²SCAN's, and its conduction-band bottom 0.11 eV above r²SCAN's, whose gap is 0.60 eV with the supercell's settings. Unless it is said below, a deep level stays put while those edges move, so its depth changes by that edge's shift.", "The level (0/−1) is shallow: no deeper state of its hole was found by a search that began in PBEsol, and a hydrogen-like model with a calculated band mass of 0.39 free-electron masses binds it by roughly 0.021 eV. No positive state was found to be stable in the gap (though the crossing (+1/−1) lies only 0.17 eV inside the valence band).", "At a charge of −1, it has 5 P at 2.85 to 3.13 Å and 3 Zn at 2.93 to 3.38 Å, where Ca had 5 P at 2.95 to 2.98 Å and 3 Zn at 3.20 to 3.27 Å.", "At a charge of +1 it or the atoms near it can rearrange, but the best such structure that was found misses being stable by 0.36 eV where it comes nearest: it has 4 P at 2.60 to 2.86 Å and 3 Zn at 2.73 to 3.21 Å, where Ca had 5 P at 2.95 to 2.98 Å and 3 Zn at 3.20 to 3.27 Å (of which 1 P is now 3.20 Å away), and lies 0.5 Å off the site, and one P atom has moved 1.7 Å off its site, and two P have formed a bond of 2.28 Å.", "These energies put the crystal 29 meV per atom above its competing phases of other formulas, which is within the functional's error, so it is taken as level with them, which narrows the chemical potentials' range or fixes them.", "The remaining notes are on the crystal's structure and ground state.", "The crystal lies 62 meV per atom above another structure of this formula, one from OQMD in space group Cmc2_1 too but with its atoms arranged differently.", "At its size, the gap in r²SCAN is typically 20 to 40% too narrow, by our tests, and can be under half the real one."]}, "run_times": {"this_property": ["Our DFT code, r²SCAN single point (10 atoms, 48 k-points): 10 s on 4 vCPUs (AMD EPYC).", "Our DFT code, HSE06 single point with band energies (10 atoms, 80 k-points, bands at 2 k-points): 1.7 min on 16 vCPUs (AMD EPYC).", "Our DFT code, r²SCAN single point with band energies (10 atoms, 80 k-points, bands at 4 k-points): 14 s on 4 vCPUs (AMD EPYC).", "Our DFT code, r²SCAN DFPT Γ-point phonons, permittivity and Born charges with their ground state (10 atoms, 120 k-points, 630-point k-mesh for the density and further k-points of its own for the field's response): 1.8 min on 16 vCPUs (AMD EPYC).", "pydefect, finite-size charge corrections, 9 runs: 2 to 3 s each on 4 vCPUs (AMD EPYC), summing to 20 s.", "Its runs, timed or not, include those on the perfect crystal, and any on an element, but not those behind its hull of competing phases."]}}